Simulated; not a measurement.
{"material": "amorphous Ta₂O₅ on Ge₇Sn", "family": "amorphous insulators on silicon, germanium and other cubic channels", "design": {"channel": "Ge7Sn", "host": "Ta", "guest": null, "share": 0.5, "nitrogen": 0}, "what": "one periodic stack of amorphous Ta₂O₅ and Ge₇Sn(001), with two interfaces", "formula": "Sn12Ta36Ge76O106", "method": "A stack is periodic, with two abrupt interfaces on Ge₇Sn(001), and has no native oxide, interlayer, hydrogen or fixed charge. The insulator has just enough extra anions to take the electrons of the faces' cut bonds. The channel is an unstrained, ordered cell of eight atoms, and not a random alloy. The insulator was melted and quenched between the faces by the learned potential PET-MAD, with every mass set to 25 u, under restraints that keep the channel whole, its back bonds free of anions, the anions apart and the film unpolarised. Then r²SCAN relaxed it for up to about eight steps at one k-point, with the channel's inner planes held, and lined up the two sides by the potentials at their atoms. The insulator's edges are medians over 6 cells of the glass alone, which PET-MAD quenched and r²SCAN relaxed. They are from PBE0 with 1/ε∞ of exact exchange, in one snapshot of PET-MAD's zero-point and 300 K vibrations. The channel's edges are HSE06's at r²SCAN's lattice, with the valence edge raised as spin–orbit coupling raises r²SCAN's. The code is our DFT code, but for the channel's lattice and spin–orbit shift and the glass's ε∞, which are VASP's.", "check_against_measurements": {"summary": "This method failed its check, against internal photoemission from one group on 12 channels and photoemission from seven groups on silicon. Between channels, a change in the insulator's conduction edge over the channel's valence edge was 0.68 eV off (root mean square), where 0.5 was allowed and predicting no change gives 0.70. A change of insulator was 0.69 eV off for electrons, against 0.64, and 0.87 for holes, against 0.92. Without silica, both were about twice as far off as predicting no change. Against internal photoemission, the conduction edges of insulators other than silica lay 0.5 eV too low on silicon, on average, and 0.5 eV too high on germanium. Barriers for holes were 0.7 eV too high on average, and Al₂O₃'s and HfO₂'s on silicon 0.9 to 2.3 eV too high. Nine of the alloy channels weren't compared, SiGe among them. The channel's gap, which the barrier for electrons subtracts, is unchecked, as are the density, the permittivity and the bonds.", "properties": {}}, "caveats": ["The potential feels no long-range field, and it sets where the ions near the interface end up, and so the interface's dipole. Melting eight pairs again in r²SCAN moved their mean barriers by up to 0.7 eV, and the standard errors leave that out.", "A stack has a gap if r²SCAN gives it over 0.3 eV at its one k-point. The others are averaged in, and the mean is unsound if they are the majority.", "By our own rule, a cell is partly crystallised if its cations' strongest Bragg peak is over half a perfect crystal's. Glassy ones have 0.15 to 0.4 of it, and some lie between.", "The hybrid's gaps of these glasses can miss those of real films by about 2 eV either way. Silica's is 9.9 eV against a measured 8.9 (Afanas'ev and Stesmans, 2000)."], "caution": "Some of these results are doubtful; see the notes after them.", "this_stack": {"electron_barrier_ev": 1.777, "hole_barrier_ev": 3.884, "r2scan_gap_at_one_k_point_ev": 0.573}, "mean_of_all_stacks": {"electron_barrier_ev": 1.907, "hole_barrier_ev": 3.753, "percent_with_a_gap": 80.0}, "partly_crystallised": false, "strongest_bragg_peak_of_the_cations": 0.196, "mean_atom_of_the_channel_faces": {"bonds_to_insulator_anions": 2.25, "bonds_to_insulator_cations": 0.0, "bonds_along_the_face": 0.0, "share_with_under_four_bonds": 0.0}, "largest_force_left_ev_angstrom": 0.232, "quench_ps": 13.8, "structure_from_learned_potential": {"lattice_angstrom": [[11.592, 0.0, 0.0], [0.0, 11.592, 0.0], [0.0, 0.0, 33.323]], "sites_fractional": [["Ge", 0.9898, 0.9672, 0.4353], ["Ge", 0.2587, 0.2626, 0.4382], ["Ge", 0.0187, 0.4957, 0.4414], ["Ge", 0.214, 0.7052, 0.4308], ["Ge", 0.5113, 0.973, 0.4483], ["Ge", 0.7783, 0.2937, 0.4295], ["Ge", 0.4819, 0.4144, 0.4475], ["Ge", 0.7752, 0.7811, 0.439], ["Ge", 0.1264, 0.3719, 0.3929], ["Sn", 0.3771, 0.1078, 0.3991], ["Ge", 0.1202, 0.8577, 0.3895], ["Sn", 0.3985, 0.6053, 0.4001], ["Ge", 0.6172, 0.3702, 0.3896], ["Sn", 0.8798, 0.1233, 0.3937], ["Ge", 0.6302, 0.876, 0.3941], ["Sn", 0.8717, 0.6109, 0.398], ["Ge", 0.0051, 0.2536, 0.3483], ["Ge", 0.2441, 0.9912, 0.3498], ["Ge", 0.9916, 0.7442, 0.3473], ["Ge", 0.2531, 0.4993, 0.3504], ["Ge", 0.4962, 0.242, 0.3489], ["Ge", 0.7464, 0.9987, 0.3485], ["Ge", 0.502, 0.7521, 0.3506], ["Ge", 0.74, 0.4979, 0.3481], ["Ge", 0.125, 0.125, 0.3058], ["Ge", 0.375, 0.375, 0.3058], ["Ge", 0.125, 0.625, 0.3058], ["Ge", 0.375, 0.875, 0.3058], ["Ge", 0.625, 0.125, 0.3058], ["Ge", 0.875, 0.375, 0.3058], ["Ge", 0.625, 0.625, 0.3058], ["Ge", 0.875, 0.875, 0.3058], ["Ge", 0.0041, 0.9959, 0.2638], ["Ge", 0.2459, 0.2541, 0.2638], ["Ge", 0.0041, 0.4959, 0.2638], ["Ge", 0.2459, 0.7541, 0.2638], ["Ge", 0.5041, 0.9959, 0.2638], ["Ge", 0.7459, 0.2541, 0.2638], ["Ge", 0.5041, 0.4959, 0.2638], ["Ge", 0.7459, 0.7541, 0.2638], ["Ge", 0.125, 0.375, 0.2189], ["Sn", 0.375, 0.125, 0.2189], ["Ge", 0.125, 0.875, 0.2189], ["Sn", 0.375, 0.625, 0.2189], ["Ge", 0.625, 0.375, 0.2189], ["Sn", 0.875, 0.125, 0.2189], ["Ge", 0.625, 0.875, 0.2189], ["Sn", 0.875, 0.625, 0.2189], ["Ge", 0.0041, 0.2541, 0.1739], ["Ge", 0.2459, 0.9959, 0.1739], ["Ge", 0.0041, 0.7541, 0.1739], ["Ge", 0.2459, 0.4959, 0.1739], ["Ge", 0.5041, 0.2541, 0.1739], ["Ge", 0.7459, 0.9959, 0.1739], ["Ge", 0.5041, 0.7541, 0.1739], ["Ge", 0.7459, 0.4959, 0.1739], ["Ge", 0.125, 0.125, 0.1319], ["Ge", 0.375, 0.375, 0.1319], ["Ge", 0.125, 0.625, 0.1319], ["Ge", 0.375, 0.875, 0.1319], ["Ge", 0.625, 0.125, 0.1319], ["Ge", 0.875, 0.375, 0.1319], ["Ge", 0.625, 0.625, 0.1319], ["Ge", 0.875, 0.875, 0.1319], ["Ge", 0.0041, 0.9992, 0.0896], ["Ge", 0.2486, 0.247, 0.0855], ["Ge", 0.0087, 0.4958, 0.09], ["Ge", 0.245, 0.7563, 0.0892], ["Ge", 0.5065, 0.9909, 0.0897], ["Ge", 0.7475, 0.2506, 0.0902], ["Ge", 0.4952, 0.499, 0.0896], ["Ge", 0.7587, 0.7481, 0.0909], ["Ge", 0.1224, 0.3797, 0.042], ["Sn", 0.3565, 0.0852, 0.0391], ["Ge", 0.1493, 0.9046, 0.0467], ["Sn", 0.3694, 0.6275, 0.0414], ["Ge", 0.6152, 0.3676, 0.0496], ["Sn", 0.8772, 0.1291, 0.042], ["Ge", 0.6449, 0.8756, 0.0489], ["Sn", 0.9046, 0.6422, 0.0433], ["Ge", 0.9528, 0.31, 0.0008], ["Ge", 0.203, 0.0813, 0.9782], ["Ge", 0.0052, 0.8122, 0.9975], ["Ge", 0.2186, 0.5183, 0.9936], ["Ge", 0.5229, 0.2164, 0.0034], ["Ge", 0.7571, 0.9877, 0.9977], ["Ge", 0.5558, 0.7218, 0.0087], ["Ge", 0.7489, 0.4983, 0.0149], ["O", 0.7163, 0.7675, 0.7662], ["Ta", 0.2275, 0.4451, 0.8349], ["O", 0.0038, 0.7082, 0.8626], ["O", 0.0094, 0.2144, 0.6634], ["Ta", 0.6492, 0.6338, 0.9251], ["O", 0.7364, 0.567, 0.7125], ["O", 0.2701, 0.6992, 0.5599], ["O", 0.185, 0.8826, 0.8728], ["O", 0.6588, 0.6078, 0.9882], ["Ta", 0.6363, 0.4128, 0.708], ["O", 0.4979, 0.6853, 0.8019], ["O", 0.2342, 0.1873, 0.4851], ["O", 0.857, 0.6121, 0.6161], ["O", 0.5456, 0.7731, 0.9576], ["O", 0.6341, 0.1124, 0.9906], ["O", 0.018, 0.0275, 0.7176], ["Ta", 0.8379, 0.3628, 0.9099], ["Ta", 0.1341, 0.1041, 0.5195], ["O", 0.9917, 0.9604, 0.6426], ["O", 0.5482, 0.3196, 0.5437], ["O", 0.8842, 0.8759, 0.4572], ["O", 0.1882, 0.5806, 0.6345], ["O", 0.9875, 0.4458, 0.6466], ["Ta", 0.0476, 0.6295, 0.9165], ["Ta", 0.3497, 0.6059, 0.9108], ["O", 0.5202, 0.4949, 0.4917], ["Ta", 0.0423, 0.4086, 0.5428], ["O", 0.2226, 0.731, 0.8087], ["O", 0.0978, 0.5907, 0.9702], ["O", 0.7664, 0.7588, 0.9237], ["O", 0.1835, 0.3648, 0.8841], ["O", 0.7194, 0.3727, 0.7559], ["O", 0.2434, 0.7964, 0.4744], ["O", 0.6043, 0.0444, 0.6312], ["O", 0.5316, 0.5023, 0.7448], ["O", 0.4496, 0.9388, 0.8423], ["O", 0.7688, 0.8131, 0.8439], ["O", 0.9768, 0.2911, 0.9483], ["O", 0.2416, 0.2898, 0.8159], ["O", 0.7027, 0.5561, 0.8093], ["O", 0.0413, 0.795, 0.9416], ["Ta", 0.2176, 0.823, 0.5273], ["Ta", 0.9224, 0.0778, 0.6711], ["O", 0.8392, 0.9131, 0.5772], ["Ta", 0.8464, 0.6769, 0.726], ["O", 0.7301, 0.4996, 0.919], ["O", 0.0548, 0.5598, 0.5752], ["O", 0.2978, 0.4903, 0.9498], ["O", 0.0473, 0.0302, 0.4814], ["Ta", 0.9951, 0.9039, 0.5881], ["O", 0.0636, 0.8274, 0.5391], ["O", 0.1601, 0.3769, 0.5972], ["Ta", 0.4593, 0.5262, 0.7935], ["Ta", 0.5527, 0.0665, 0.8322], ["O", 0.0927, 0.1221, 0.7939], ["O", 0.3203, 0.7282, 0.9488], ["O", 0.472, 0.3715, 0.6886], ["Ta", 0.7152, 0.0243, 0.5896], ["O", 0.9568, 0.284, 0.8785], ["O", 0.8683, 0.873, 0.9946], ["O", 0.4478, 0.1384, 0.6877], ["O", 0.2077, 0.3854, 0.6929], ["Ta", 0.307, 0.8497, 0.8375], ["O", 0.117, 0.0994, 0.8863], ["O", 0.7781, 0.3788, 0.8558], ["O", 0.6744, 0.0099, 0.8748], ["O", 0.4275, 0.1403, 0.8029], ["O", 0.5926, 0.962, 0.7168], ["Ta", 0.011, 0.001, 0.7721], ["Ta", 0.4024, 0.8784, 0.9527], ["O", 0.7449, 0.2695, 0.4826], ["O", 0.8324, 0.4025, 0.9822], ["O", 0.33, 0.3952, 0.45], ["O", 0.5385, 0.6618, 0.5451], ["Ta", 0.5875, 0.7967, 0.5221], ["O", 0.4781, 0.8576, 0.4864], ["O", 0.059, 0.0269, 0.963], ["Ta", 0.6013, 0.0969, 0.685], ["O", 0.9377, 0.6534, 0.773], ["O", 0.1992, 0.4653, 0.5305], ["O", 0.6198, 0.9015, 0.5628], ["O", 0.9351, 0.9476, 0.8898], ["O", 0.1, 0.5288, 0.8161], ["O", 0.8979, 0.385, 0.574], ["O", 0.3636, 0.5186, 0.8552], ["Ta", 0.3412, 0.2718, 0.6912], ["O", 0.0644, 0.0401, 0.5697], ["O", 0.1814, 0.5901, 0.8903], ["O", 0.693, 0.1363, 0.5527], ["Ta", 0.0868, 0.9526, 0.9119], ["O", 0.8682, 0.4135, 0.4288], ["Ta", 0.6112, 0.1225, 0.9264], ["Ta", 0.0953, 0.2495, 0.9069], ["O", 0.3723, 0.7459, 0.8758], ["O", 0.0404, 0.8521, 0.7903], ["O", 0.5916, 0.0563, 0.4844], ["O", 0.6507, 0.245, 0.6992], ["O", 0.8296, 0.8333, 0.7111], ["O", 0.2548, 0.9664, 0.9418], ["O", 0.611, 0.6816, 0.8728], ["O", 0.9674, 0.6502, 0.6882], ["O", 0.6366, 0.9715, 0.7931], ["Ta", 0.6128, 0.2098, 0.5051], ["O", 0.4982, 0.9929, 0.9316], ["O", 0.2585, 0.2263, 0.6465], ["O", 0.1911, 0.2171, 0.9535], ["O", 0.531, 0.1647, 0.8784], ["O", 0.853, 0.0092, 0.7782], ["O", 0.279, 0.1918, 0.7374], ["Ta", 0.1163, 0.3357, 0.6499], ["O", 0.7183, 0.4164, 0.6558], ["O", 0.3096, 0.484, 0.7826], ["O", 0.674, 0.4923, 0.577], ["O", 0.1188, 0.6121, 0.4563], ["Ta", 0.0257, 0.6155, 0.6351], ["Ta", 0.5313, 0.483, 0.548], ["Ta", 0.6596, 0.7018, 0.8183], ["O", 0.7373, 0.9936, 0.9437], ["O", 0.822, 0.1008, 0.6246], ["Ta", 0.2684, 0.1447, 0.7907], ["O", 0.9907, 0.4536, 0.493], ["O", 0.5309, 0.4005, 0.8203], ["O", 0.7821, 0.0555, 0.7026], ["O", 0.0455, 0.7666, 0.6147], ["Ta", 0.8026, 0.4657, 0.6105], ["O", 0.5104, 0.2401, 0.951], ["O", 0.0637, 0.2459, 0.5343], ["Ta", 0.7285, 0.9305, 0.7484], ["Ta", 0.0591, 0.6929, 0.8112], ["O", 0.2629, 0.9793, 0.8005], ["O", 0.7421, 0.2369, 0.9221], ["Ta", 0.7818, 0.8944, 0.8925], ["O", 0.4987, 0.5651, 0.9258], ["Ta", 0.2332, 0.5421, 0.5788], ["O", 0.9499, 0.5083, 0.911], ["O", 0.2536, 0.9802, 0.5327], ["O", 0.4006, 0.9159, 0.0053], ["Ta", 0.6845, 0.3546, 0.8114], ["O", 0.3962, 0.4934, 0.5788], ["O", 0.7087, 0.7598, 0.4885], ["O", 0.6597, 0.1991, 0.8123], ["O", 0.511, 0.2669, 0.466]]}, "structure_after_r2scan": {"lattice_angstrom": [[11.592, 0.0, 0.0], [0.0, 11.592, 0.0], [0.0, 0.0, 33.323]], "sites_fractional": [["Ge", 0.995, 0.9688, 0.4337], ["Ge", 0.2631, 0.2653, 0.4364], ["Ge", 0.0142, 0.4955, 0.4402], ["Ge", 0.2145, 0.7025, 0.4289], ["Ge", 0.5168, 0.9824, 0.4452], ["Ge", 0.7851, 0.2893, 0.4298], ["Ge", 0.4876, 0.4219, 0.4432], ["Ge", 0.7781, 0.7868, 0.4362], ["Ge", 0.1265, 0.3736, 0.3935], ["Sn", 0.3785, 0.1105, 0.3981], ["Ge", 0.1237, 0.8569, 0.389], ["Sn", 0.4001, 0.6082, 0.3996], ["Ge", 0.6253, 0.3651, 0.3897], ["Sn", 0.8865, 0.1235, 0.3928], ["Ge", 0.6324, 0.8792, 0.3929], ["Sn", 0.8762, 0.6178, 0.3971], ["Ge", 0.0084, 0.2566, 0.3473], ["Ge", 0.2448, 0.9914, 0.3489], ["Ge", 0.9935, 0.7476, 0.3464], ["Ge", 0.254, 0.4998, 0.35], ["Ge", 0.5, 0.2434, 0.3482], ["Ge", 0.749, 0.0011, 0.3477], ["Ge", 0.5022, 0.7529, 0.3497], ["Ge", 0.7431, 0.4996, 0.3485], ["Ge", 0.125, 0.125, 0.3058], ["Ge", 0.375, 0.375, 0.3058], ["Ge", 0.125, 0.625, 0.3058], ["Ge", 0.375, 0.875, 0.3058], ["Ge", 0.625, 0.125, 0.3058], ["Ge", 0.875, 0.375, 0.3058], ["Ge", 0.625, 0.625, 0.3058], ["Ge", 0.875, 0.875, 0.3058], ["Ge", 0.0041, 0.9959, 0.2638], ["Ge", 0.2459, 0.2541, 0.2638], ["Ge", 0.0041, 0.4959, 0.2638], ["Ge", 0.2459, 0.7541, 0.2638], ["Ge", 0.5041, 0.9959, 0.2638], ["Ge", 0.7459, 0.2541, 0.2638], ["Ge", 0.5041, 0.4959, 0.2638], ["Ge", 0.7459, 0.7541, 0.2638], ["Ge", 0.125, 0.375, 0.2189], ["Sn", 0.375, 0.125, 0.2189], ["Ge", 0.125, 0.875, 0.2189], ["Sn", 0.375, 0.625, 0.2189], ["Ge", 0.625, 0.375, 0.2189], ["Sn", 0.875, 0.125, 0.2189], ["Ge", 0.625, 0.875, 0.2189], ["Sn", 0.875, 0.625, 0.2189], ["Ge", 0.0041, 0.2541, 0.1739], ["Ge", 0.2459, 0.9959, 0.1739], ["Ge", 0.0041, 0.7541, 0.1739], ["Ge", 0.2459, 0.4959, 0.1739], ["Ge", 0.5041, 0.2541, 0.1739], ["Ge", 0.7459, 0.9959, 0.1739], ["Ge", 0.5041, 0.7541, 0.1739], ["Ge", 0.7459, 0.4959, 0.1739], ["Ge", 0.125, 0.125, 0.1319], ["Ge", 0.375, 0.375, 0.1319], ["Ge", 0.125, 0.625, 0.1319], ["Ge", 0.375, 0.875, 0.1319], ["Ge", 0.625, 0.125, 0.1319], ["Ge", 0.875, 0.375, 0.1319], ["Ge", 0.625, 0.625, 0.1319], ["Ge", 0.875, 0.875, 0.1319], ["Ge", 0.0056, 0.9982, 0.0891], ["Ge", 0.2441, 0.2484, 0.0855], ["Ge", 0.007, 0.4984, 0.0897], ["Ge", 0.2452, 0.757, 0.0893], ["Ge", 0.5047, 0.9903, 0.0882], ["Ge", 0.7457, 0.2526, 0.0901], ["Ge", 0.4958, 0.4973, 0.0891], ["Ge", 0.7587, 0.7482, 0.0907], ["Ge", 0.1189, 0.3803, 0.0415], ["Sn", 0.3552, 0.0932, 0.0383], ["Ge", 0.1578, 0.9098, 0.0471], ["Sn", 0.3714, 0.6297, 0.0408], ["Ge", 0.6178, 0.37, 0.0475], ["Sn", 0.8774, 0.1317, 0.0423], ["Ge", 0.6456, 0.8747, 0.0479], ["Sn", 0.9054, 0.6443, 0.042], ["Ge", 0.953, 0.307, 0.9985], ["Ge", 0.2216, 0.0919, 0.9736], ["Ge", 0.0134, 0.8158, 0.9998], ["Ge", 0.2197, 0.5179, 0.9959], ["Ge", 0.5264, 0.2174, 0.0021], ["Ge", 0.7635, 0.9876, 0.999], ["Ge", 0.5599, 0.7201, 0.0077], ["Ge", 0.7543, 0.4987, 0.0138], ["O", 0.7406, 0.7594, 0.7675], ["Ta", 0.2536, 0.4393, 0.8304], ["O", 0.01, 0.7019, 0.8621], ["O", 0.0267, 0.2151, 0.6628], ["Ta", 0.6553, 0.6393, 0.9239], ["O", 0.7612, 0.5618, 0.7114], ["O", 0.274, 0.7042, 0.558], ["O", 0.1951, 0.884, 0.8711], ["O", 0.6641, 0.6073, 0.986], ["Ta", 0.6484, 0.418, 0.706], ["O", 0.4805, 0.7178, 0.802], ["O", 0.2391, 0.1931, 0.4844], ["O", 0.8707, 0.6139, 0.6176], ["O", 0.5558, 0.7732, 0.9566], ["O", 0.6391, 0.1128, 0.9897], ["O", 0.0255, 0.0244, 0.7181], ["Ta", 0.8403, 0.3646, 0.9079], ["Ta", 0.1408, 0.1081, 0.518], ["O", 0.0012, 0.9636, 0.6418], ["O", 0.5607, 0.3346, 0.5425], ["O", 0.8833, 0.8849, 0.4554], ["O", 0.2038, 0.5922, 0.6338], ["O", 0.0173, 0.4545, 0.6522], ["Ta", 0.0479, 0.631, 0.9191], ["Ta", 0.3523, 0.6017, 0.9137], ["O", 0.5228, 0.5027, 0.4883], ["Ta", 0.05, 0.4118, 0.5432], ["O", 0.2293, 0.7257, 0.8097], ["O", 0.0967, 0.5876, 0.9726], ["O", 0.7864, 0.7528, 0.9251], ["O", 0.188, 0.3609, 0.8777], ["O", 0.7216, 0.3764, 0.7566], ["O", 0.2409, 0.7969, 0.4721], ["O", 0.6171, 0.0294, 0.6339], ["O", 0.5511, 0.5314, 0.7383], ["O", 0.4597, 0.9342, 0.8458], ["O", 0.7868, 0.8152, 0.8456], ["O", 0.9775, 0.2886, 0.9458], ["O", 0.2716, 0.282, 0.8118], ["O", 0.6557, 0.5906, 0.8111], ["O", 0.0551, 0.7983, 0.9428], ["Ta", 0.2207, 0.8266, 0.5249], ["Ta", 0.9354, 0.0811, 0.6704], ["O", 0.8479, 0.9203, 0.5764], ["Ta", 0.8596, 0.6762, 0.7278], ["O", 0.7342, 0.5049, 0.9136], ["O", 0.0635, 0.5618, 0.5769], ["O", 0.3027, 0.4877, 0.9527], ["O", 0.0515, 0.0361, 0.4802], ["Ta", 0.0041, 0.9074, 0.5868], ["O", 0.0666, 0.8308, 0.5369], ["O", 0.1734, 0.381, 0.5984], ["Ta", 0.4953, 0.5508, 0.7893], ["Ta", 0.5636, 0.0562, 0.8336], ["O", 0.1091, 0.1119, 0.7936], ["O", 0.3286, 0.7254, 0.9525], ["O", 0.4884, 0.3723, 0.6921], ["Ta", 0.7196, 0.0249, 0.5895], ["O", 0.9583, 0.291, 0.8755], ["O", 0.8824, 0.8847, 0.9917], ["O", 0.4733, 0.1439, 0.6878], ["O", 0.2268, 0.3823, 0.6949], ["Ta", 0.3207, 0.8391, 0.8372], ["O", 0.1182, 0.1013, 0.8858], ["O", 0.77, 0.372, 0.8524], ["O", 0.6887, 0.0083, 0.8748], ["O", 0.4446, 0.1227, 0.7994], ["O", 0.6077, 0.9783, 0.7232], ["Ta", 0.0213, 0.9941, 0.7723], ["Ta", 0.4106, 0.8754, 0.9507], ["O", 0.7525, 0.2647, 0.4831], ["O", 0.8336, 0.4021, 0.9797], ["O", 0.336, 0.3967, 0.4471], ["O", 0.533, 0.6749, 0.5402], ["Ta", 0.588, 0.8077, 0.5181], ["O", 0.4777, 0.8686, 0.4826], ["O", 0.0799, 0.0295, 0.9632], ["Ta", 0.6264, 0.0998, 0.6855], ["O", 0.9506, 0.6382, 0.7729], ["O", 0.2039, 0.4685, 0.5306], ["O", 0.6274, 0.9077, 0.5603], ["O", 0.947, 0.9457, 0.8918], ["O", 0.1211, 0.5236, 0.8153], ["O", 0.9039, 0.3934, 0.5765], ["O", 0.3667, 0.5143, 0.8607], ["Ta", 0.3578, 0.2683, 0.6921], ["O", 0.0756, 0.0425, 0.5696], ["O", 0.184, 0.5973, 0.8958], ["O", 0.6874, 0.1414, 0.5552], ["Ta", 0.1018, 0.9505, 0.9124], ["O", 0.8686, 0.413, 0.4311], ["Ta", 0.6198, 0.1179, 0.9268], ["Ta", 0.0979, 0.2528, 0.9037], ["O", 0.376, 0.7466, 0.8802], ["O", 0.0479, 0.842, 0.7867], ["O", 0.596, 0.0618, 0.4828], ["O", 0.6753, 0.2527, 0.6952], ["O", 0.8317, 0.8345, 0.7104], ["O", 0.2708, 0.974, 0.938], ["O", 0.6117, 0.7211, 0.876], ["O", 0.9829, 0.6643, 0.6888], ["O", 0.6402, 0.9227, 0.7981], ["Ta", 0.6164, 0.2146, 0.5046], ["O", 0.5102, 0.9909, 0.9298], ["O", 0.281, 0.229, 0.6462], ["O", 0.1969, 0.2275, 0.9506], ["O", 0.5425, 0.1624, 0.8753], ["O", 0.8611, 0.0054, 0.7799], ["O", 0.2918, 0.1763, 0.7348], ["Ta", 0.1337, 0.3387, 0.6512], ["O", 0.7133, 0.4315, 0.6514], ["O", 0.3427, 0.4953, 0.7836], ["O", 0.6827, 0.5202, 0.57], ["O", 0.1187, 0.6106, 0.4543], ["Ta", 0.0393, 0.621, 0.6366], ["Ta", 0.5353, 0.4957, 0.5438], ["Ta", 0.6458, 0.7497, 0.8206], ["O", 0.7435, 0.9925, 0.9444], ["O", 0.8278, 0.103, 0.6261], ["Ta", 0.2852, 0.1332, 0.7886], ["O", 0.9967, 0.4554, 0.4939], ["O", 0.5367, 0.3972, 0.8122], ["O", 0.7978, 0.0574, 0.7038], ["O", 0.0558, 0.7711, 0.6137], ["Ta", 0.798, 0.4798, 0.606], ["O", 0.516, 0.2353, 0.949], ["O", 0.0699, 0.2497, 0.535], ["Ta", 0.744, 0.9243, 0.7497], ["Ta", 0.0689, 0.6831, 0.8117], ["O", 0.2793, 0.9682, 0.7999], ["O", 0.7468, 0.2373, 0.9205], ["Ta", 0.7959, 0.8922, 0.8951], ["O", 0.5072, 0.5666, 0.9238], ["Ta", 0.2417, 0.5497, 0.5784], ["O", 0.9546, 0.5053, 0.9116], ["O", 0.2586, 0.9835, 0.53], ["O", 0.411, 0.9118, 0.0027], ["Ta", 0.681, 0.3301, 0.8091], ["O", 0.4028, 0.5008, 0.5765], ["O", 0.7089, 0.7663, 0.4854], ["O", 0.6692, 0.1718, 0.8048], ["O", 0.5181, 0.2751, 0.4663]]}, "definitions": "The barrier for holes is the channel's valence edge less the insulator's, and that for electrons is the insulator's conduction edge less the channel's. By our own rule, the glass's valence edge passes over one filled level for every 20 anions, which in oxides usually puts it 0.2 to 0.7 eV under the highest, and with nitrogen can put it further. Its conduction edge passes over up to as many empty levels that are spread over fewer than ten atoms.", "notes_on_the_results": {"caveats": ["The channel has next to no gap in this calculation, and any that the real one has would lower the barrier for electrons."]}, "run_times": ["r²SCAN and HSE06 on the channel's crystal in our DFT code (8 atoms): 55 s on 16 vCPUs (Intel Xeon).", "melt, quench and vibrations of the glass with PET-MAD, 6 runs (98 atoms): 900 to 1,981 s each on 4 vCPUs (AMD EPYC, Intel Xeon).", "r²SCAN relaxation of the glass in our DFT code, 6 runs (98 atoms): 135 to 507 s each on 16 vCPUs (AMD EPYC, Intel Xeon).", "levels of the glass in our DFT code, once with HSE06 and twice with dielectric-dependent PBE0, 6 runs (98 atoms): 205 to 414 s each on 16 vCPUs (AMD EPYC).", "melt and quench of the insulator on the channel with PET-MAD, 10 runs (230 atoms): 787 to 1,562 s each on 16 vCPUs (AMD EPYC, Intel Xeon).", "r²SCAN relaxation of the stack in our DFT code, 10 runs (230 atoms): 326 to 1,009 s each on 16 vCPUs (AMD EPYC, Intel Xeon)."]}